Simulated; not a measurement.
{"material": "amorphous Al₀.₅Y₀.₅O₁.₂₉N₀.₁₄ on Ge", "family": "amorphous insulators on silicon, germanium and other cubic channels", "design": {"channel": "Ge", "host": "Al", "guest": "Y", "share": 0.5, "nitrogen": 0.1}, "what": "one periodic stack of amorphous Al₀.₅Y₀.₅O₁.₂₉N₀.₁₄ and Ge(001), with two interfaces", "formula": "Al28Y28Ge88N10O85", "method": "A stack is periodic, with two abrupt interfaces on Ge(001), and has no native oxide, interlayer, hydrogen or fixed charge. The insulator has just enough extra anions to take the electrons of the faces' cut bonds. The insulator was melted and quenched between the faces by the learned potential PET-MAD, with every mass set to 25 u, under restraints that keep the channel whole, its back bonds free of anions, the anions apart and the film unpolarised. Then r²SCAN relaxed it for up to about eight steps at one k-point, with the channel's inner planes held, and lined up the two sides by the potentials at their atoms. The insulator's edges are medians over 6 cells of the glass alone, which PET-MAD quenched and r²SCAN relaxed. They are from PBE0 with 1/ε∞ of exact exchange, in one snapshot of PET-MAD's zero-point and 300 K vibrations. The channel's edges are HSE06's at r²SCAN's lattice, with the valence edge raised as spin–orbit coupling raises r²SCAN's. The code is our DFT code, but for the channel's lattice and spin–orbit shift and the glass's ε∞, which are VASP's.", "check_against_measurements": {"summary": "This method failed its check, against internal photoemission from one group on 12 channels and photoemission from seven groups on silicon. Between channels, a change in the insulator's conduction edge over the channel's valence edge was 0.68 eV off (root mean square), where 0.5 was allowed and predicting no change gives 0.70. A change of insulator was 0.69 eV off for electrons, against 0.64, and 0.87 for holes, against 0.92. Without silica, both were about twice as far off as predicting no change. Against internal photoemission, the conduction edges of insulators other than silica lay 0.5 eV too low on silicon, on average, and 0.5 eV too high on germanium. Barriers for holes were 0.7 eV too high on average, and Al₂O₃'s and HfO₂'s on silicon 0.9 to 2.3 eV too high. Nine of the alloy channels weren't compared, SiGe among them. The channel's gap, which the barrier for electrons subtracts, is unchecked, as are the density, the permittivity and the bonds.", "properties": {}}, "caveats": ["The potential feels no long-range field, and it sets where the ions near the interface end up, and so the interface's dipole. Melting eight pairs again in r²SCAN moved their mean barriers by up to 0.7 eV, and the standard errors leave that out.", "A stack has a gap if r²SCAN gives it over 0.3 eV at its one k-point. The others are averaged in, and the mean is unsound if they are the majority.", "By our own rule, a cell is partly crystallised if its cations' strongest Bragg peak is over half a perfect crystal's. Glassy ones have 0.15 to 0.4 of it, and some lie between.", "The hybrid's gaps of these glasses can miss those of real films by about 2 eV either way. Silica's is 9.9 eV against a measured 8.9 (Afanas'ev and Stesmans, 2000)."], "against_photoemission": "This very pair wasn't compared. In the check's Al₂O₃ on Ge, the insulator's conduction edge over the channel's valence edge is 0.58 eV above one group's measured value, and the barrier for holes is 0.48 eV above what follows from that group's gap of the insulator. Nitrogen moves the valence edge, and this design may miss by another amount.", "this_stack": {"electron_barrier_ev": 2.012, "hole_barrier_ev": 2.848, "r2scan_gap_at_one_k_point_ev": 0.796}, "mean_of_all_stacks": {"electron_barrier_ev": 2.642, "hole_barrier_ev": 2.221, "percent_with_a_gap": 60.0}, "partly_crystallised": false, "strongest_bragg_peak_of_the_cations": 0.14, "mean_atom_of_the_channel_faces": {"bonds_to_insulator_anions": 2.062, "bonds_to_insulator_cations": 0.062, "bonds_along_the_face": 0.0, "share_with_under_four_bonds": 0.0}, "largest_force_left_ev_angstrom": 0.12, "quench_ps": 13.8, "structure_from_learned_potential": {"lattice_angstrom": [[11.361, 0.0, 0.0], [0.0, 11.361, 0.0], [0.0, 0.0, 31.928]], "sites_fractional": [["Ge", 0.0299, 0.0179, 0.4492], ["Ge", 0.2621, 0.2339, 0.4415], ["Ge", 0.983, 0.4706, 0.4457], ["Ge", 0.2742, 0.7947, 0.4416], ["Ge", 0.4901, 0.9914, 0.448], ["Ge", 0.7805, 0.2769, 0.4533], ["Ge", 0.5384, 0.5317, 0.4545], ["Ge", 0.7506, 0.7435, 0.4488], ["Ge", 0.1378, 0.3777, 0.4028], ["Ge", 0.3901, 0.1224, 0.397], ["Ge", 0.1274, 0.886, 0.3968], ["Ge", 0.3904, 0.6337, 0.4066], ["Ge", 0.6351, 0.3811, 0.4067], ["Ge", 0.8786, 0.1292, 0.406], ["Ge", 0.6275, 0.8743, 0.4043], ["Ge", 0.8784, 0.6208, 0.4011], ["Ge", 0.004, 0.2528, 0.3584], ["Ge", 0.2557, 0.0057, 0.3537], ["Ge", 0.0008, 0.7502, 0.3568], ["Ge", 0.2588, 0.5084, 0.3593], ["Ge", 0.5105, 0.2591, 0.3578], ["Ge", 0.7539, 0.0026, 0.3596], ["Ge", 0.5048, 0.7537, 0.3571], ["Ge", 0.7497, 0.5021, 0.3567], ["Ge", 0.125, 0.125, 0.3113], ["Ge", 0.375, 0.375, 0.3113], ["Ge", 0.125, 0.625, 0.3113], ["Ge", 0.375, 0.875, 0.3113], ["Ge", 0.625, 0.125, 0.3113], ["Ge", 0.875, 0.375, 0.3113], ["Ge", 0.625, 0.625, 0.3113], ["Ge", 0.875, 0.875, 0.3113], ["Ge", 0.0, 0.0, 0.2669], ["Ge", 0.25, 0.25, 0.2669], ["Ge", 0.0, 0.5, 0.2669], ["Ge", 0.25, 0.75, 0.2669], ["Ge", 0.5, 0.0, 0.2669], ["Ge", 0.75, 0.25, 0.2669], ["Ge", 0.5, 0.5, 0.2669], ["Ge", 0.75, 0.75, 0.2669], ["Ge", 0.125, 0.375, 0.2224], ["Ge", 0.375, 0.125, 0.2224], ["Ge", 0.125, 0.875, 0.2224], ["Ge", 0.375, 0.625, 0.2224], ["Ge", 0.625, 0.375, 0.2224], ["Ge", 0.875, 0.125, 0.2224], ["Ge", 0.625, 0.875, 0.2224], ["Ge", 0.875, 0.625, 0.2224], ["Ge", 0.0, 0.25, 0.1779], ["Ge", 0.25, 0.0, 0.1779], ["Ge", 0.0, 0.75, 0.1779], ["Ge", 0.25, 0.5, 0.1779], ["Ge", 0.5, 0.25, 0.1779], ["Ge", 0.75, 0.0, 0.1779], ["Ge", 0.5, 0.75, 0.1779], ["Ge", 0.75, 0.5, 0.1779], ["Ge", 0.125, 0.125, 0.1334], ["Ge", 0.375, 0.375, 0.1334], ["Ge", 0.125, 0.625, 0.1334], ["Ge", 0.375, 0.875, 0.1334], ["Ge", 0.625, 0.125, 0.1334], ["Ge", 0.875, 0.375, 0.1334], ["Ge", 0.625, 0.625, 0.1334], ["Ge", 0.875, 0.875, 0.1334], ["Ge", 0.0035, 0.0012, 0.087], ["Ge", 0.248, 0.2494, 0.0867], ["Ge", 0.0039, 0.498, 0.0891], ["Ge", 0.2523, 0.7512, 0.0854], ["Ge", 0.4944, 0.0085, 0.0893], ["Ge", 0.7565, 0.2461, 0.0852], ["Ge", 0.5019, 0.4992, 0.0887], ["Ge", 0.7511, 0.7506, 0.0916], ["Ge", 0.1153, 0.3724, 0.0405], ["Ge", 0.363, 0.1158, 0.0409], ["Ge", 0.1316, 0.8849, 0.0393], ["Ge", 0.3809, 0.6215, 0.0416], ["Ge", 0.6276, 0.3769, 0.0433], ["Ge", 0.892, 0.1287, 0.0375], ["Ge", 0.6293, 0.8824, 0.0505], ["Ge", 0.8796, 0.6286, 0.0495], ["Ge", 0.0139, 0.2511, 0.9825], ["Ge", 0.1935, 0.0381, 0.9852], ["Ge", 0.9856, 0.7608, 0.0022], ["Ge", 0.2739, 0.4692, 0.9997], ["Ge", 0.4882, 0.2606, 0.0016], ["Ge", 0.7754, 0.9709, 0.0031], ["Ge", 0.5327, 0.7422, 0.0051], ["Ge", 0.7404, 0.5282, 0.0037], ["O", 0.6556, 0.6565, 0.9844], ["O", 0.4974, 0.6341, 0.581], ["O", 0.0109, 0.9759, 0.864], ["O", 0.4522, 0.882, 0.7295], ["O", 0.434, 0.0711, 0.7886], ["O", 0.817, 0.2504, 0.7006], ["O", 0.9618, 0.6119, 0.6822], ["O", 0.7545, 0.1711, 0.8707], ["O", 0.8952, 0.1072, 0.7767], ["O", 0.4097, 0.2143, 0.7277], ["Y", 0.5149, 0.3737, 0.7712], ["Al", 0.94, 0.8399, 0.853], ["O", 0.3914, 0.0487, 0.6189], ["Y", 0.1841, 0.9477, 0.9], ["Y", 0.6449, 0.8191, 0.8394], ["Y", 0.5161, 0.0149, 0.9427], ["O", 0.1881, 0.7839, 0.4878], ["O", 0.8095, 0.7957, 0.496], ["Al", 0.5489, 0.073, 0.6163], ["Al", 0.0911, 0.6855, 0.5103], ["Al", 0.6364, 0.5247, 0.8625], ["N", 0.779, 0.4337, 0.8587], ["O", 0.3427, 0.6487, 0.7231], ["O", 0.5947, 0.9289, 0.612], ["O", 0.7045, 0.2275, 0.498], ["O", 0.5205, 0.4943, 0.8257], ["O", 0.0679, 0.5861, 0.7765], ["O", 0.2043, 0.4663, 0.6901], ["Al", 0.822, 0.6749, 0.6901], ["O", 0.2198, 0.7583, 0.8054], ["O", 0.8144, 0.8011, 0.6589], ["Al", 0.12, 0.9696, 0.706], ["Y", 0.8303, 0.9201, 0.7541], ["O", 0.0196, 0.2908, 0.7416], ["Y", 0.8254, 0.5799, 0.5302], ["Al", 0.0623, 0.3173, 0.8839], ["O", 0.7231, 0.0222, 0.9537], ["O", 0.551, 0.2077, 0.9543], ["O", 0.3582, 0.9142, 0.467], ["Y", 0.0382, 0.2115, 0.5194], ["O", 0.8064, 0.8689, 0.8798], ["O", 0.4549, 0.7703, 0.8299], ["O", 0.9592, 0.4661, 0.5718], ["O", 0.0654, 0.0023, 0.9504], ["O", 0.3525, 0.262, 0.484], ["O", 0.3107, 0.0208, 0.9468], ["Al", 0.3398, 0.4926, 0.716], ["Y", 0.8029, 0.7016, 0.9277], ["O", 0.7251, 0.9837, 0.7031], ["O", 0.0128, 0.258, 0.8341], ["Al", 0.3124, 0.1425, 0.7609], ["N", 0.9605, 0.2602, 0.9281], ["N", 0.4725, 0.4256, 0.6939], ["Y", 0.3016, 0.6727, 0.5894], ["O", 0.0697, 0.4664, 0.863], ["Y", 0.4325, 0.7311, 0.8995], ["O", 0.1087, 0.8135, 0.726], ["O", 0.6096, 0.1625, 0.5718], ["O", 0.5589, 0.6829, 0.677], ["O", 0.5746, 0.4391, 0.9064], ["Y", 0.5647, 0.0479, 0.7302], ["Al", 0.2507, 0.1242, 0.621], ["O", 0.0178, 0.3514, 0.6458], ["N", 0.0182, 0.9895, 0.5049], ["O", 0.1527, 0.1299, 0.4639], ["Y", 0.9135, 0.5556, 0.8311], ["O", 0.4689, 0.5066, 0.5027], ["N", 0.905, 0.3572, 0.4756], ["O", 0.4378, 0.2327, 0.8617], ["O", 0.927, 0.2099, 0.5745], ["O", 0.8376, 0.4704, 0.7699], ["O", 0.2004, 0.9973, 0.655], ["O", 0.1395, 0.6917, 0.6253], ["N", 0.9296, 0.9302, 0.5953], ["Y", 0.2208, 0.9744, 0.5254], ["O", 0.4928, 0.3733, 0.5776], ["Y", 0.3402, 0.9013, 0.7881], ["Al", 0.1759, 0.3739, 0.6464], ["Al", 0.5361, 0.5086, 0.5524], ["O", 0.147, 0.363, 0.5229], ["O", 0.2807, 0.8613, 0.5762], ["Al", 0.8614, 0.0692, 0.5846], ["O", 0.2153, 0.2797, 0.8862], ["O", 0.5398, 0.9565, 0.8804], ["O", 0.7923, 0.719, 0.7412], ["Al", 0.9306, 0.1611, 0.7245], ["Y", 0.9563, 0.7465, 0.609], ["N", 0.567, 0.1765, 0.6623], ["Y", 0.1388, 0.6179, 0.906], ["O", 0.6009, 0.5423, 0.7499], ["Y", 0.7389, 0.3413, 0.9169], ["O", 0.8568, 0.8438, 0.9802], ["N", 0.9633, 0.0152, 0.6998], ["O", 0.3331, 0.5694, 0.8757], ["O", 0.7364, 0.6512, 0.819], ["Y", 0.0753, 0.0845, 0.8061], ["O", 0.7852, 0.6745, 0.5845], ["O", 0.2168, 0.4389, 0.5987], ["O", 0.3531, 0.7851, 0.6522], ["O", 0.8022, 0.5038, 0.9533], ["O", 0.667, 0.62, 0.473], ["Y", 0.8145, 0.2789, 0.8124], ["Al", 0.7247, 0.2134, 0.6579], ["Al", 0.7352, 0.5945, 0.768], ["O", 0.1815, 0.6025, 0.5424], ["O", 0.2473, 0.0424, 0.8459], ["Y", 0.3201, 0.3047, 0.5477], ["Al", 0.3121, 0.9138, 0.627], ["Al", 0.4398, 0.2723, 0.6768], ["O", 0.9659, 0.6995, 0.8744], ["O", 0.7449, 0.5371, 0.6829], ["Al", 0.6421, 0.3202, 0.5766], ["N", 0.2011, 0.03, 0.7521], ["O", 0.7896, 0.0916, 0.6328], ["Al", 0.9022, 0.8943, 0.5322], ["Al", 0.9143, 0.3426, 0.6031], ["O", 0.2327, 0.5034, 0.9484], ["O", 0.2413, 0.2332, 0.7993], ["O", 0.5479, 0.0288, 0.4965], ["O", 0.2863, 0.2559, 0.6504], ["O", 0.0031, 0.5777, 0.4868], ["Y", 0.1272, 0.3903, 0.7874], ["Y", 0.6328, 0.7517, 0.6149], ["Y", 0.5773, 0.1108, 0.837], ["O", 0.6388, 0.2343, 0.7864], ["O", 0.3909, 0.3722, 0.9791], ["N", 0.2111, 0.143, 0.5656], ["O", 0.6838, 0.4535, 0.5492], ["Al", 0.6612, 0.0983, 0.5229], ["O", 0.2472, 0.7757, 0.9074], ["O", 0.9696, 0.8289, 0.7989], ["O", 0.0064, 0.6824, 0.9553], ["Al", 0.8423, 0.9633, 0.6607], ["O", 0.3183, 0.4492, 0.7696], ["Al", 0.294, 0.1908, 0.8506], ["Al", 0.4352, 0.7567, 0.6978], ["Al", 0.1122, 0.4727, 0.5585], ["Y", 0.3908, 0.3933, 0.9051], ["Y", 0.3628, 0.6086, 0.8099], ["Y", 0.9101, 0.4264, 0.7041], ["Y", 0.1482, 0.6592, 0.6885], ["Al", 0.5911, 0.5381, 0.6944], ["O", 0.491, 0.8211, 0.9594], ["O", 0.6306, 0.6711, 0.8904], ["O", 0.7881, 0.0206, 0.5374], ["O", 0.7575, 0.3253, 0.6178], ["O", 0.6677, 0.962, 0.7924], ["O", 0.1619, 0.1913, 0.9874], ["Al", 0.0894, 0.7441, 0.777], ["O", 0.985, 0.7521, 0.5408], ["Y", 0.8763, 0.0582, 0.9091]]}, "structure_after_r2scan": {"lattice_angstrom": [[11.361, 0.0, 0.0], [0.0, 11.361, 0.0], [0.0, 0.0, 31.928]], "sites_fractional": [["Ge", 0.0186, 0.0109, 0.4476], ["Ge", 0.2498, 0.2264, 0.4422], ["Ge", 0.9701, 0.4664, 0.4453], ["Ge", 0.2632, 0.7861, 0.4399], ["Ge", 0.4783, 0.9832, 0.4466], ["Ge", 0.7702, 0.27, 0.45], ["Ge", 0.5294, 0.5259, 0.4515], ["Ge", 0.7423, 0.7359, 0.4469], ["Ge", 0.1308, 0.3757, 0.4046], ["Ge", 0.3814, 0.1206, 0.3975], ["Ge", 0.1209, 0.8819, 0.3959], ["Ge", 0.3847, 0.6309, 0.4053], ["Ge", 0.6281, 0.377, 0.405], ["Ge", 0.8732, 0.1254, 0.4044], ["Ge", 0.6206, 0.8701, 0.4037], ["Ge", 0.8728, 0.6168, 0.4003], ["Ge", 0.0015, 0.2502, 0.3581], ["Ge", 0.2519, 0.0019, 0.3533], ["Ge", 0.9966, 0.7458, 0.3557], ["Ge", 0.2532, 0.5028, 0.3589], ["Ge", 0.5047, 0.2542, 0.3568], ["Ge", 0.7496, 0.999, 0.3584], ["Ge", 0.5007, 0.7505, 0.356], ["Ge", 0.7452, 0.499, 0.3556], ["Ge", 0.125, 0.125, 0.3113], ["Ge", 0.375, 0.375, 0.3113], ["Ge", 0.125, 0.625, 0.3113], ["Ge", 0.375, 0.875, 0.3113], ["Ge", 0.625, 0.125, 0.3113], ["Ge", 0.875, 0.375, 0.3113], ["Ge", 0.625, 0.625, 0.3113], ["Ge", 0.875, 0.875, 0.3113], ["Ge", 0.0, 0.0, 0.2669], ["Ge", 0.25, 0.25, 0.2669], ["Ge", 0.0, 0.5, 0.2669], ["Ge", 0.25, 0.75, 0.2669], ["Ge", 0.5, 0.0, 0.2669], ["Ge", 0.75, 0.25, 0.2669], ["Ge", 0.5, 0.5, 0.2669], ["Ge", 0.75, 0.75, 0.2669], ["Ge", 0.125, 0.375, 0.2224], ["Ge", 0.375, 0.125, 0.2224], ["Ge", 0.125, 0.875, 0.2224], ["Ge", 0.375, 0.625, 0.2224], ["Ge", 0.625, 0.375, 0.2224], ["Ge", 0.875, 0.125, 0.2224], ["Ge", 0.625, 0.875, 0.2224], ["Ge", 0.875, 0.625, 0.2224], ["Ge", 0.0, 0.25, 0.1779], ["Ge", 0.25, 0.0, 0.1779], ["Ge", 0.0, 0.75, 0.1779], ["Ge", 0.25, 0.5, 0.1779], ["Ge", 0.5, 0.25, 0.1779], ["Ge", 0.75, 0.0, 0.1779], ["Ge", 0.5, 0.75, 0.1779], ["Ge", 0.75, 0.5, 0.1779], ["Ge", 0.125, 0.125, 0.1334], ["Ge", 0.375, 0.375, 0.1334], ["Ge", 0.125, 0.625, 0.1334], ["Ge", 0.375, 0.875, 0.1334], ["Ge", 0.625, 0.125, 0.1334], ["Ge", 0.875, 0.375, 0.1334], ["Ge", 0.625, 0.625, 0.1334], ["Ge", 0.875, 0.875, 0.1334], ["Ge", 0.0024, 0.0005, 0.0867], ["Ge", 0.2458, 0.2494, 0.0869], ["Ge", 0.0028, 0.4982, 0.089], ["Ge", 0.2503, 0.7511, 0.0856], ["Ge", 0.4921, 0.009, 0.0893], ["Ge", 0.7541, 0.2469, 0.0854], ["Ge", 0.5001, 0.4992, 0.0887], ["Ge", 0.7499, 0.7503, 0.0916], ["Ge", 0.1098, 0.3671, 0.04], ["Ge", 0.3573, 0.1138, 0.0408], ["Ge", 0.1269, 0.8811, 0.0386], ["Ge", 0.3748, 0.6179, 0.0413], ["Ge", 0.6218, 0.3733, 0.0426], ["Ge", 0.8851, 0.1247, 0.037], ["Ge", 0.6223, 0.8785, 0.0503], ["Ge", 0.8746, 0.6253, 0.0486], ["Ge", 0.0081, 0.2401, 0.9816], ["Ge", 0.1905, 0.0333, 0.9856], ["Ge", 0.9768, 0.7593, 0.0014], ["Ge", 0.2657, 0.4646, 0.9996], ["Ge", 0.4796, 0.2571, 0.0012], ["Ge", 0.7665, 0.9667, 0.003], ["Ge", 0.5252, 0.7388, 0.0051], ["Ge", 0.7333, 0.5252, 0.0036], ["O", 0.6482, 0.6535, 0.9847], ["O", 0.4784, 0.6229, 0.5786], ["O", 0.9962, 0.9636, 0.8641], ["O", 0.4331, 0.8649, 0.7288], ["O", 0.4173, 0.0564, 0.7875], ["O", 0.7964, 0.2348, 0.7005], ["O", 0.9381, 0.5948, 0.6806], ["O", 0.74, 0.1597, 0.8703], ["O", 0.8792, 0.0915, 0.7757], ["O", 0.3911, 0.1988, 0.7263], ["Y", 0.4937, 0.3587, 0.7717], ["Al", 0.9239, 0.8285, 0.8528], ["O", 0.3717, 0.0404, 0.6158], ["Y", 0.1697, 0.9393, 0.9007], ["Y", 0.6296, 0.807, 0.8388], ["Y", 0.5053, 0.0074, 0.9418], ["O", 0.1756, 0.7715, 0.4857], ["O", 0.798, 0.7899, 0.4941], ["Al", 0.5299, 0.0627, 0.614], ["Al", 0.0761, 0.6787, 0.5101], ["Al", 0.6234, 0.5167, 0.8605], ["N", 0.7646, 0.4214, 0.8579], ["O", 0.3204, 0.6353, 0.7189], ["O", 0.5742, 0.9179, 0.6102], ["O", 0.6921, 0.2123, 0.4925], ["O", 0.5018, 0.4799, 0.8258], ["O", 0.0494, 0.5728, 0.7747], ["O", 0.1811, 0.4481, 0.6909], ["Al", 0.7987, 0.6585, 0.6892], ["O", 0.2023, 0.7434, 0.8043], ["O", 0.7932, 0.7844, 0.6579], ["Al", 0.1015, 0.9549, 0.705], ["Y", 0.8128, 0.9052, 0.7516], ["O", 0.0001, 0.2752, 0.7406], ["Y", 0.8067, 0.5616, 0.528], ["Al", 0.0477, 0.3087, 0.8826], ["O", 0.7114, 0.0161, 0.9536], ["O", 0.5386, 0.2015, 0.9537], ["O", 0.3457, 0.9057, 0.4647], ["Y", 0.0203, 0.2007, 0.5187], ["O", 0.7902, 0.8583, 0.879], ["O", 0.4387, 0.7582, 0.8295], ["O", 0.9399, 0.4533, 0.5711], ["O", 0.0589, 0.9961, 0.9522], ["O", 0.3355, 0.2433, 0.4866], ["O", 0.3031, 0.0103, 0.9458], ["Al", 0.3192, 0.4792, 0.7148], ["Y", 0.7899, 0.6942, 0.9276], ["O", 0.7067, 0.9686, 0.7012], ["O", 0.9974, 0.2486, 0.8329], ["Al", 0.295, 0.1272, 0.7597], ["N", 0.9495, 0.2494, 0.9276], ["N", 0.4504, 0.4117, 0.6921], ["Y", 0.2836, 0.6626, 0.5895], ["O", 0.0528, 0.458, 0.8626], ["Y", 0.4183, 0.7212, 0.8995], ["O", 0.0886, 0.7989, 0.7252], ["O", 0.5922, 0.154, 0.5694], ["O", 0.542, 0.6684, 0.6762], ["O", 0.5614, 0.4318, 0.9055], ["Y", 0.5465, 0.0296, 0.7286], ["Al", 0.2281, 0.1104, 0.62], ["O", 0.9959, 0.3362, 0.6452], ["N", 0.0028, 0.9823, 0.5033], ["O", 0.1379, 0.1224, 0.4627], ["Y", 0.8974, 0.5446, 0.83], ["O", 0.4579, 0.4992, 0.499], ["N", 0.8874, 0.3556, 0.4746], ["O", 0.4236, 0.2207, 0.8599], ["O", 0.906, 0.1991, 0.5732], ["O", 0.8183, 0.4549, 0.7694], ["O", 0.1846, 0.983, 0.6541], ["O", 0.1213, 0.6831, 0.6263], ["N", 0.9025, 0.9182, 0.5971], ["Y", 0.2039, 0.9646, 0.5237], ["O", 0.4718, 0.3647, 0.5763], ["Y", 0.323, 0.8864, 0.7875], ["Al", 0.1533, 0.3592, 0.6462], ["Al", 0.5171, 0.4977, 0.5498], ["O", 0.1296, 0.353, 0.5221], ["O", 0.2609, 0.8499, 0.5743], ["Al", 0.8408, 0.0588, 0.584], ["O", 0.201, 0.2717, 0.8842], ["O", 0.5276, 0.9443, 0.8797], ["O", 0.772, 0.7017, 0.7409], ["Al", 0.9118, 0.1452, 0.7233], ["Y", 0.9363, 0.7328, 0.6078], ["N", 0.5468, 0.1656, 0.66], ["Y", 0.1248, 0.6084, 0.9055], ["O", 0.5779, 0.5264, 0.7495], ["Y", 0.7241, 0.333, 0.9162], ["O", 0.8473, 0.8415, 0.9798], ["N", 0.9448, 0.0002, 0.698], ["O", 0.3192, 0.5591, 0.8758], ["O", 0.7106, 0.6305, 0.8188], ["Y", 0.0586, 0.0737, 0.8055], ["O", 0.7656, 0.6619, 0.5814], ["O", 0.1939, 0.4266, 0.5989], ["O", 0.3473, 0.7772, 0.6482], ["O", 0.7889, 0.4977, 0.9526], ["O", 0.6588, 0.611, 0.4705], ["Y", 0.7983, 0.2672, 0.8113], ["Al", 0.7045, 0.2009, 0.6574], ["Al", 0.7136, 0.5768, 0.7672], ["O", 0.1623, 0.5925, 0.5428], ["O", 0.2306, 0.0323, 0.8455], ["Y", 0.2981, 0.291, 0.5492], ["Al", 0.2972, 0.9036, 0.6246], ["Al", 0.4192, 0.2583, 0.6757], ["O", 0.9473, 0.6873, 0.8741], ["O", 0.723, 0.5196, 0.6833], ["Al", 0.6207, 0.3106, 0.577], ["N", 0.1825, 0.0155, 0.7513], ["O", 0.7692, 0.0814, 0.632], ["Al", 0.8858, 0.8859, 0.5306], ["Al", 0.8935, 0.3303, 0.6023], ["O", 0.2213, 0.4991, 0.9487], ["O", 0.2261, 0.2208, 0.7976], ["O", 0.5339, 0.0157, 0.4957], ["O", 0.2641, 0.2421, 0.6492], ["O", 0.9857, 0.5715, 0.4873], ["Y", 0.1103, 0.3773, 0.7846], ["Y", 0.6133, 0.7401, 0.6129], ["Y", 0.5628, 0.0976, 0.8353], ["O", 0.6222, 0.2235, 0.7862], ["O", 0.3805, 0.3667, 0.9786], ["N", 0.1855, 0.1303, 0.5648], ["O", 0.6644, 0.4392, 0.5476], ["Al", 0.6471, 0.0897, 0.5206], ["O", 0.2333, 0.7666, 0.9061], ["O", 0.9499, 0.8121, 0.7987], ["O", 0.997, 0.6824, 0.9543], ["Al", 0.8263, 0.9484, 0.6571], ["O", 0.3, 0.4393, 0.7688], ["Al", 0.2788, 0.1805, 0.8492], ["Al", 0.4166, 0.7424, 0.6955], ["Al", 0.0929, 0.462, 0.5579], ["Y", 0.3794, 0.3833, 0.9038], ["Y", 0.3462, 0.5956, 0.8102], ["Y", 0.8881, 0.4109, 0.7035], ["Y", 0.1227, 0.6409, 0.6888], ["Al", 0.5689, 0.523, 0.6938], ["O", 0.4815, 0.8133, 0.9586], ["O", 0.6164, 0.6622, 0.8904], ["O", 0.7727, 0.011, 0.5362], ["O", 0.7374, 0.3149, 0.6175], ["O", 0.6505, 0.948, 0.7908], ["O", 0.1583, 0.1874, 0.9851], ["Al", 0.0708, 0.7306, 0.7763], ["O", 0.9746, 0.7515, 0.5407], ["Y", 0.8621, 0.0506, 0.9088]]}, "definitions": "The barrier for holes is the channel's valence edge less the insulator's, and that for electrons is the insulator's conduction edge less the channel's. By our own rule, the glass's valence edge passes over one filled level for every 20 anions, which in oxides usually puts it 0.2 to 0.7 eV under the highest, and with nitrogen can put it further. Its conduction edge passes over up to as many empty levels that are spread over fewer than ten atoms.", "run_times": ["r²SCAN and HSE06 on the channel's crystal in our DFT code (8 atoms): 44 s on 16 vCPUs (Intel Xeon).", "melt, quench and vibrations of the glass with PET-MAD, 6 runs (112 atoms): 2,210 to 2,856 s each on 4 vCPUs (AMD EPYC).", "r²SCAN relaxation of the glass in our DFT code, 6 runs (112 atoms): 178 to 834 s each on 16 vCPUs (AMD EPYC, Intel Xeon).", "levels of the glass in our DFT code, once with HSE06 and twice with dielectric-dependent PBE0, 6 runs (112 atoms): 197 to 397 s each on 16 vCPUs (AMD EPYC, Intel Xeon).", "melt and quench of the insulator on the channel with PET-MAD, 10 runs (239 atoms): 533 to 1,146 s each on 16 vCPUs (AMD EPYC, Intel Xeon).", "r²SCAN relaxation of the stack in our DFT code, 10 runs (239 atoms): 267 to 587 s each on 16 vCPUs (AMD EPYC, Intel Xeon)."]}